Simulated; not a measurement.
{"material": "I4/mmm Pt₂Si(112) on Pm-3m PrCd(100)", "family": "joints between two conductors", "design": {"substrate": "PrCd", "film": "Pt2Si", "fit": 1}, "method": "One abrupt interface between two stoichiometric slabs in vacuum, at 0 K, with the film strained to the substrate. Indices are on the axes of each space group's standard setting. Each crystal was relaxed beforehand in r²SCAN+rVV10 in VASP. The learned potential PET-MAD ranked its faces and endings, and with D3 chose the arrangement, and but for magnetic metals and some other magnets set the film's thinning and inner displacements and each slab's far face, which DFT holds as they are. r²SCAN+rVV10 in our DFT code (PAW, 480 eV, dipole correction) relaxed up to 6 Å on each side of the interface, and the same atoms of each slab alone, for up to three pairs of endings. The values are those of the pair with the highest work of separation less the cost of its two cuts, which is the potential's less what the bare slabs gain in DFT.", "check_against_measurements": {"summary": "The works were compared with published values for 30 pairs. The 6 pairs of solid elements, whose values rest on estimated surface energies, were 0.27 J/m² off (root mean square), but the 24 of a metal on a carbide, nitride or boride, mostly measured as liquid drops and then raised by 28% (the median by which the solid metals' calculated surface energies exceed their liquids' measured surface tensions), were 1.3 J/m² too high on average, and their differences hardly beat predicting none (1.15 against 1.26 J/m²). The work functions of 41 faces, nearly all of elements, were 0.31 eV off, and 0.11 eV too low on average. Works between other compounds, and the distance, are unchecked. About a fifth of the library was added after this comparison: most of its magnets, ordered alloys and semimetals, every crystal of over 24 atoms, and those with Pr, Nd or a noble gas.", "properties": {"work of separation": {"bar": "missed, with an error in a change of 1.18 J/m², against a bar of 0.45 and 1.44 for predicting no change", "least_change_taken_as_resolved": "1.45 J/m²"}, "contact potential": {"bar": "missed, with an error in a change of 0.41 eV, against a bar of 0.30 and 0.82 for predicting no change", "least_change_taken_as_resolved": "0.45 eV"}}}, "warnings": ["The 4f electrons of Pr are held in the core, as for a trivalent atom, by pslibrary's PAW files with an added f projector that was set by agreement with VASP.", "Nothing tests how far the two crystals would react in time, or whether this interface could be grown. Other faces, endings or oxygen contents can give very different values."], "substrate": {"formula": "PrCd", "space_group": "Pm-3m", "lattice_lengths_A": [3.85, 3.85, 3.85], "face": "(100)", "cells_in_the_ending": 1, "outer_planes_before_relaxing": "Pr, Cd at 1.9 Å", "on_the_relaxed_bare_face": "each element's outermost atom lies at a depth of 0.0 Å for Pr and 1.7 Å for Cd", "bare_work_function_eV": 2.9}, "film": {"formula": "Pt2Si", "space_group": "I4/mmm", "lattice_lengths_A": [3.938, 3.938, 5.954], "face": "(112)", "cells_in_the_ending": 1, "outer_planes_before_relaxing": "Pt₂Si, Pt₂Si at 2.0 Å", "on_the_relaxed_bare_face": "each element's outermost atom lies at a depth of 0.0 Å for Si and 0.1 Å for Pt", "note": "The lattice lengths are the unstrained crystal's, and the bare levels the strained film's.", "bare_work_function_eV": 5.29}, "fit": "4 cells of Pt₂Si(112) on 6 of PrCd(100), with [1-10] along [011], in 88.9 Å² and 108 atoms; the film is strained by +0.2% and −2.2% in the plane and +1.0% along its normal", "values": {"work_of_separation_J_per_m2": 3.24, "shortest_distance_across_A": 2.82, "contact_potential_eV": 2.4}, "standard_errors": {}, "definitions": {"work_of_separation_J_per_m2": "The energy to part the interface into two relaxed slabs, with the film still strained.", "shortest_distance_across_A": "The shortest distance between an atom of the substrate and one of the film.", "contact_potential_eV": "The film's work function less the substrate's, on the bare faces that join."}, "search": ["the learned potential PET-MAD, with D3's dispersion, relaxed 32 placings of 2 pairs of endings, and has a work of separation of 3.43 J/m² for this one", "PrCd ends, before relaxing and in one cell of its face, in Pr, Cd at 1.9 Å", "Pt₂Si ends, before relaxing and in one cell of its face, in Pt₂Si, Pt₂Si at 2.0 Å", "the potential has no spin, and was given La in place of Pr"], "other_endings": ["in the same DFT with PrCd ending in Cd, Pr at 1.9 Å, which ranks 0.89 J/m² behind: contact potential +1.33 eV and work of separation 2.37 J/m², with a bare work function of 3.96 eV for PrCd and Si–Cd nearest across (its joined cell's furthest atom, of Cd, moved 0.95 Å; less sure, for a slab that may have changed form)"], "bonding": "shortest distance across 2.82 Å (Si–Pr, the film's atom first); contacts within 1.17 times their covalent radii and 0.7 Å of both atoms' shortest: Si–Pr 12.4 per nm² at 2.82–3.47 Å, Pt–Pr 20.2 per nm² at 2.90–3.49 Å", "structure": {"cell_A": [[3.85, 3.85, 0.0], [-11.549, 11.549, 0.0], [0.0, 0.0, 35.84]], "symbols": "Cd Pr Cd Pr Cd Pr Cd Pr Cd Pr Cd Pr Cd Pr Cd Pr Cd Pr Cd Pr Cd Pr Cd Pr Cd Pr Cd Pr Cd Pr Cd Pr Cd Pr Cd Pr Pt Pt Si Pt Pt Si Pt Pt Si Pt Pt Si Pt Pt Si Pt Pt Si Pt Pt Si Pt Pt Si Pt Pt Si Pt Pt Si Pt Pt Si Pt Pt Si Pt Pt Si Pt Pt Si Pt Pt Si Pt Pt Si Pt Pt Si Pt Pt Si Pt Pt Si Pt Pt Si Pt Pt Si Pt Pt Si Pt Pt Si Pt Pt Si", "substrate_atoms": 36, "positions_from_the_learned_potential_A": [[-5.77, 9.62, 6.67], [-3.85, 11.54, 8.55], [-5.77, 9.62, 10.55], [-3.86, 11.54, 12.57], [-5.76, 9.58, 14.1], [-7.66, 7.66, 17.07], [-5.77, 13.46, 6.67], [-7.7, 11.54, 8.55], [-9.62, 9.62, 10.55], [-7.78, 11.63, 12.38], [-9.61, 9.62, 14.31], [-7.38, 11.23, 16.14], [-1.92, 5.77, 6.67], [0.0, 7.69, 8.55], [-1.92, 5.77, 10.55], [-3.79, 3.8, 12.73], [-1.95, 5.79, 14.66], [-4.41, 4.41, 17.06], [-1.92, 9.62, 6.67], [-3.85, 7.69, 8.55], [-5.77, 5.77, 10.55], [-3.75, 7.61, 12.39], [-5.8, 5.82, 14.32], [-4.08, 7.95, 16.12], [-9.62, 13.46, 6.67], [-7.7, 15.39, 8.55], [-9.62, 13.47, 10.55], [-0.11, 0.12, 12.76], [-9.49, 13.36, 14.64], [-10.91, 10.91, 17.09], [1.93, 5.77, 6.67], [0.0, 3.84, 8.55], [-1.92, 1.92, 10.55], [0.01, 3.83, 12.56], [1.84, 5.84, 14.66], [0.05, 3.77, 16.44], [-7.78, 13.59, 29.06], [-9.73, 11.64, 29.06], [-0.58, 0.58, 29.17], [0.41, 1.52, 27.08], [2.33, 3.44, 27.08], [-8.73, 12.58, 27.13], [-7.72, 13.49, 25.06], [-9.64, 11.57, 25.06], [3.35, 4.35, 25.07], [0.53, 1.4, 23.06], [2.45, 3.32, 23.06], [-8.62, 12.47, 23.02], [-7.65, 13.43, 21.0], [-9.58, 11.5, 21.0], [-0.44, 0.44, 21.02], [0.49, 1.46, 19.03], [2.39, 3.36, 19.03], [-8.67, 12.52, 18.93], [0.88, 4.92, 29.06], [-1.07, 2.97, 29.06], [-3.46, 3.47, 29.17], [-2.48, 4.4, 27.08], [-0.55, 6.32, 27.08], [-0.07, 3.92, 27.13], [0.94, 4.83, 25.06], [-0.98, 2.91, 25.06], [0.46, 7.24, 25.07], [-2.42, 4.35, 23.06], [-0.5, 6.27, 23.06], [0.01, 3.84, 23.11], [1.01, 4.8, 21.18], [-0.95, 2.84, 21.18], [-3.35, 3.35, 21.0], [-2.31, 4.25, 19.01], [-0.41, 6.16, 19.01], [0.04, 3.81, 19.25], [-2.01, 7.81, 29.06], [-3.96, 5.86, 29.06], [-6.35, 6.36, 29.17], [-5.36, 7.29, 27.08], [-3.44, 9.21, 27.08], [-2.95, 6.8, 27.13], [-1.95, 7.72, 25.06], [-3.87, 5.79, 25.06], [-2.42, 10.12, 25.07], [-5.31, 7.22, 23.0], [-3.37, 9.15, 23.0], [-2.9, 6.75, 23.02], [-1.9, 7.68, 21.0], [-3.83, 5.75, 21.0], [-6.23, 6.23, 20.91], [-5.2, 7.12, 18.83], [-3.28, 9.05, 18.83], [-2.79, 6.64, 18.93], [-4.89, 10.7, 29.06], [-6.85, 8.75, 29.06], [-9.24, 9.24, 29.17], [-8.25, 10.18, 27.08], [-6.33, 12.1, 27.08], [-5.84, 9.69, 27.13], [-4.83, 10.6, 25.06], [-6.76, 8.68, 25.06], [-5.31, 13.01, 25.07], [-8.15, 10.06, 23.0], [-6.22, 12.0, 23.0], [-5.76, 9.61, 22.95], [-4.78, 10.54, 20.87], [-6.69, 8.63, 20.87], [-9.1, 9.1, 20.92], [-8.18, 10.11, 18.85], [-6.26, 12.04, 18.85], [-5.73, 9.58, 18.75]], "relaxed_positions_A": [[-5.77, 9.62, 6.67], [-3.85, 11.54, 8.55], [-5.77, 9.62, 10.55], [-3.85, 11.55, 12.46], [-5.76, 9.61, 14.05], [-7.67, 7.67, 17.01], [-5.77, 13.46, 6.67], [-7.7, 11.54, 8.55], [-9.62, 9.62, 10.55], [-7.76, 11.62, 12.34], [-9.57, 9.57, 14.24], [-7.38, 11.23, 16.08], [-1.92, 5.77, 6.67], [0.0, 7.69, 8.55], [-1.92, 5.77, 10.55], [-3.81, 3.81, 12.69], [-1.99, 5.84, 14.59], [-4.47, 4.47, 16.99], [-1.92, 9.62, 6.67], [-3.85, 7.69, 8.55], [-5.77, 5.77, 10.55], [-3.77, 7.63, 12.33], [-5.83, 5.83, 14.24], [-4.11, 7.96, 16.06], [-9.62, 13.46, 6.67], [-7.7, 15.39, 8.55], [-9.62, 13.47, 10.55], [-0.05, 0.05, 12.71], [-9.51, 13.37, 14.62], [-10.87, 10.88, 17.01], [1.93, 5.77, 6.67], [0.0, 3.84, 8.55], [-1.92, 1.92, 10.55], [0.02, 3.83, 12.47], [1.91, 5.78, 14.49], [0.0, 3.83, 16.38], [-7.77, 13.58, 28.99], [-9.72, 11.63, 29.0], [-0.56, 0.57, 29.1], [0.42, 1.51, 27.01], [2.35, 3.43, 27.01], [-8.71, 12.57, 27.06], [-7.71, 13.48, 24.99], [-9.63, 11.56, 24.99], [3.36, 4.34, 25.0], [0.52, 1.41, 22.99], [2.44, 3.33, 22.99], [-8.62, 12.47, 22.96], [-7.66, 13.43, 20.94], [-9.58, 11.51, 20.94], [-0.43, 0.44, 20.94], [0.49, 1.46, 18.96], [2.39, 3.37, 18.96], [-8.69, 12.54, 18.86], [0.89, 4.92, 28.99], [-1.06, 2.97, 29.0], [-3.45, 3.46, 29.1], [-2.46, 4.4, 27.01], [-0.54, 6.32, 27.01], [-0.05, 3.91, 27.06], [0.95, 4.82, 24.99], [-0.97, 2.9, 24.99], [0.48, 7.23, 25.0], [-2.42, 4.35, 22.99], [-0.49, 6.27, 22.99], [0.01, 3.84, 23.04], [1.0, 4.81, 21.1], [-0.95, 2.85, 21.1], [-3.36, 3.37, 20.93], [-2.32, 4.26, 18.93], [-0.41, 6.17, 18.94], [0.04, 3.82, 19.19], [-1.99, 7.8, 28.99], [-3.95, 5.85, 29.0], [-6.34, 6.35, 29.1], [-5.35, 7.28, 27.01], [-3.43, 9.2, 27.01], [-2.94, 6.8, 27.06], [-1.93, 7.71, 24.99], [-3.86, 5.79, 24.99], [-2.41, 10.12, 25.0], [-5.3, 7.22, 22.93], [-3.37, 9.16, 22.93], [-2.9, 6.75, 22.96], [-1.91, 7.68, 20.94], [-3.83, 5.76, 20.94], [-6.24, 6.24, 20.84], [-5.2, 7.12, 18.77], [-3.26, 9.05, 18.77], [-2.78, 6.64, 18.86], [-4.88, 10.69, 28.99], [-6.84, 8.74, 29.0], [-9.22, 9.24, 29.1], [-8.24, 10.17, 27.01], [-6.32, 12.09, 27.01], [-5.83, 9.68, 27.06], [-4.82, 10.6, 24.99], [-6.74, 8.67, 24.99], [-5.3, 13.0, 25.0], [-8.15, 10.06, 22.93], [-6.21, 12.0, 22.93], [-5.76, 9.61, 22.9], [-4.79, 10.55, 20.81], [-6.69, 8.64, 20.81], [-9.1, 9.1, 20.85], [-8.2, 10.12, 18.78], [-6.27, 12.06, 18.78], [-5.74, 9.59, 18.66]], "largest_force_eV_per_A": 0.078}, "run_times": ["structure search with the learned potential PET-MAD and D3 (108 atoms): 160 s on 16 vCPUs (AMD EPYC).", "r²SCAN+rVV10 relaxation of a slab in our DFT code, 3 runs (72 to 108 atoms): 119 to 708 s each on 16 vCPUs (AMD EPYC, Intel Xeon).", "r²SCAN+rVV10 single point of a slab in our DFT code, 3 runs (72 to 108 atoms): 127 to 337 s each on 16 vCPUs (Intel Xeon).", "r²SCAN+rVV10 relaxation of a slab in our DFT code, 2 runs (36 atoms): 544 to 584 s each on 16 vCPUs (Intel Xeon).", "r²SCAN+rVV10 single point of a slab in our DFT code, 2 runs (36 atoms): 142 to 189 s each on 16 vCPUs (Intel Xeon)."]}